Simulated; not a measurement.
{"material": "amorphous Ge₃₄In₅Te₆₁", "family": "selector and phase-change alloys", "design": {"base": "Te", "second": "Ge", "second_percent": 34, "third": "In", "third_percent": 5, "fourth": null, "fourth_percent": 0}, "nominal_atomic_percent": {"Ge": 34.0, "In": 5.0, "Te": 61.0}, "method": "One cell of this glass, which learned potentials quenched from the melt and DFT then relaxed. One cell's values scatter about the glass's. The melts were cooled under a load, which was chosen to bring six trial glasses near their measured densities. So fast a quench leaves more disorder than a real glass has, and the composition may really crystallise or unmix. VASP then calculated the cells in r²SCAN+rVV10 at one k-point, without spin. A cell counts as relaxed if no force is over 0.15 eV/Å. A learned potential proposes how the ions follow a strain or a field, and directions in which it slides are pinned. That can leave one cell's modulus a fifth too high. The moduli are Voigt's averages, an upper bound. Neighbours are counted within 0.4 Å of the sum of their covalent radii but not across four-membered rings, and their means are over the atoms. The mean bond length averages each kind of bond's median. The formation energy is from the elements' crystals and molecules, whose runs had their own cutoff and k-meshes, with no correction. The electrons' responses are plain r²SCAN's. The spectrum is of independent electrons on a finer mesh, with the empty bands raised by HSE06's shift. Tauc's line is fitted where α is 100,000 to 400,000 per cm. The index is at 1550 nm, from that spectrum alone. The index leaves out the defects' absorption, below the Tauc gap or under 0.25 eV in r²SCAN. A nearly gapless cell's index can be a fifth from the others'.", "check_against_measurements": {"summary": "Against measurements on chalcogenide films and glasses, this method's mean error, and its root-mean-square error in a change, were: density 3% low and 4% (32 cases, and 1 with no value); Young's modulus 14% low and 20% (32 cases); index 7% high and 11% (18 cases); dielectric constant κ 4% high and 24% (8 cases, and 2 with no value); Tauc gap 22% low and 29% (27 cases). Over amorphous materials of all sorts, they were 1% high and 2% for 50 bond lengths, and 1% high and 13% for 53 coordination numbers. Between like materials the Tauc gap did no better than predicting no change. There were too few cases to judge dielectric constant κ. No formation energy or thermal conductivity was compared.", "properties": {"density": {"bar": "met", "least_change_taken_as_resolved": "10%"}, "Young's modulus": {"bar": "missed, with an error in a change of 20%, against a bar of 13% and 44% for predicting no change", "least_change_taken_as_resolved": "22%"}, "refractive index": {"bar": "missed, with an error in a change of 11%, against a bar of 3.5% and 22% for predicting no change", "least_change_taken_as_resolved": "13%"}, "mean bond length": {"bar": "missed, with an error in a change of 2.7% among films, against a bar of 2% and 22% for predicting no change", "least_change_taken_as_resolved": "4%"}, "mean coordination number": {"bar": "missed, with an error in a change of 13% (15% among films), against a bar of 10% and 69% for predicting no change", "least_change_taken_as_resolved": "17%"}}, "failed": {"Tauc gap, between like materials": "an error in a change of 29%, against a bar of 9% and 24% for predicting no change"}}, "atoms_in_the_cell": {"Ge": 34, "In": 6, "Te": 61}, "density_g_per_cm3": 5.519, "youngs_modulus_gpa": 26.821, "mean_coordination": 2.851, "mean_bond_length_angstrom": 2.726, "formation_energy_ev_per_atom": -0.009, "bulk_modulus_gpa": 19.389, "shear_modulus_gpa": 10.564, "failures": [], "structure_from_the_learned_potential": {"cubic_cell_side_angstrom": 14.807, "positions_angstrom": {"Ge": [[6.246, 4.813, 4.216], [0.115, 12.907, 12.199], [4.647, 5.433, 14.388], [7.39, 2.18, 13.828], [3.083, 2.165, 4.75], [10.529, 0.427, 1.564], [12.603, 9.823, 0.396], [3.568, 3.886, 6.559], [8.68, 4.274, 14.177], [5.954, 11.757, 4.232], [13.734, 1.132, 14.273], [1.405, 3.467, 1.496], [10.152, 5.561, 4.102], [3.473, 6.864, 2.538], [12.033, 13.211, 4.964], [7.835, 4.506, 9.685], [2.188, 12.335, 6.015], [3.188, 9.066, 3.857], [0.12, 2.411, 12.546], [8.504, 14.139, 5.606], [4.565, 10.728, 0.841], [10.819, 10.161, 10.776], [11.395, 6.873, 12.454], [5.44, 14.338, 7.388], [11.148, 1.975, 10.924], [3.117, 7.945, 11.577], [10.738, 11.688, 3.591], [1.128, 7.809, 8.321], [0.701, 5.348, 4.715], [2.71, 0.249, 0.301], [6.984, 11.607, 11.013], [3.71, 3.314, 11.458], [14.373, 10.768, 3.541], [7.555, 7.422, 12.101]], "In": [[10.363, 12.956, 8.789], [1.019, 1.622, 8.822], [14.581, 9.204, 11.869], [9.827, 6.71, 8.077], [7.167, 13.041, 0.012], [3.201, 11.292, 10.023]], "Te": [[5.868, 9.666, 12.306], [13.353, 0.891, 7.768], [8.712, 11.493, 5.292], [11.272, 0.781, 13.472], [8.595, 0.172, 8.053], [0.673, 6.043, 2.21], [7.273, 7.079, 9.252], [1.957, 10.862, 12.587], [12.707, 11.254, 12.803], [0.495, 2.763, 4.912], [0.143, 13.68, 0.018], [0.387, 10.198, 1.18], [11.053, 3.965, 0.545], [6.399, 7.294, 3.255], [11.872, 7.721, 9.813], [4.806, 11.741, 6.868], [7.655, 0.84, 11.553], [4.365, 12.932, 14.108], [7.753, 0.736, 1.209], [13.714, 2.36, 1.715], [12.521, 14.484, 10.131], [13.598, 7.549, 14.016], [3.115, 14.78, 2.941], [9.482, 4.751, 11.747], [3.647, 8.707, 8.996], [3.274, 11.594, 2.98], [7.099, 10.69, 1.511], [14.428, 13.387, 4.013], [9.42, 7.648, 5.468], [2.291, 4.122, 8.843], [1.066, 9.53, 5.395], [9.798, 3.92, 8.014], [12.199, 11.762, 7.093], [9.724, 8.984, 12.96], [8.792, 12.862, 12.487], [5.98, 2.605, 9.897], [8.456, 3.682, 3.468], [2.754, 0.214, 6.968], [1.801, 0.718, 11.402], [7.189, 6.23, 0.188], [13.295, 3.604, 10.977], [5.104, 13.34, 10.359], [6.237, 14.73, 4.505], [6.13, 4.194, 6.726], [12.091, 9.49, 3.896], [10.565, 12.516, 1.162], [11.955, 4.196, 5.443], [13.503, 6.412, 5.996], [14.343, 10.008, 9.019], [10.612, 0.586, 4.582], [8.422, 10.733, 9.025], [5.449, 8.941, 5.323], [11.139, 6.423, 1.826], [0.775, 6.686, 10.803], [1.02, 12.374, 8.553], [3.713, 8.28, 0.171], [4.366, 3.731, 2.806], [1.489, 4.292, 13.681], [2.891, 6.294, 5.725], [4.849, 5.845, 11.722], [4.84, 2.602, 14.02]]}}, "structure_relaxed_by_dft": {"cubic_cell_side_angstrom": 14.876, "positions_angstrom": {"Ge": [[6.364, 4.932, 4.236], [0.124, 12.931, 12.248], [4.605, 5.316, 14.344], [7.436, 2.156, 13.912], [2.83, 2.634, 4.168], [10.674, 0.482, 1.571], [12.611, 9.767, 0.358], [3.577, 3.667, 6.405], [8.718, 4.26, 14.299], [5.973, 11.785, 4.309], [13.768, 1.133, 14.314], [1.295, 3.561, 1.499], [10.277, 5.599, 4.219], [3.571, 6.918, 2.614], [12.084, 13.242, 4.996], [7.765, 4.481, 9.768], [2.419, 12.294, 6.222], [3.207, 9.175, 3.869], [0.095, 2.43, 12.596], [8.484, 14.225, 5.544], [4.575, 10.723, 0.804], [11.071, 9.975, 10.752], [11.537, 6.77, 12.486], [5.373, 14.6, 7.308], [11.134, 2.167, 10.988], [3.272, 7.969, 11.645], [10.788, 11.739, 3.597], [1.278, 7.797, 8.356], [0.694, 5.542, 4.723], [2.611, 0.418, 0.328], [6.982, 11.766, 11.204], [3.727, 3.251, 11.272], [14.397, 10.758, 3.546], [7.536, 7.419, 12.158]], "In": [[10.382, 13.248, 8.823], [1.134, 1.224, 8.851], [14.708, 9.194, 11.865], [9.941, 6.664, 8.212], [6.975, 13.234, 0.228], [3.281, 11.362, 10.198]], "Te": [[5.881, 9.755, 12.391], [13.417, 0.95, 7.849], [8.749, 11.582, 5.317], [11.3, 0.827, 13.501], [8.498, 0.239, 7.978], [0.731, 6.187, 2.198], [7.322, 7.092, 9.296], [1.987, 10.861, 12.705], [12.698, 11.238, 12.806], [0.279, 2.98, 4.864], [0.128, 13.744, 0.022], [0.297, 10.247, 1.139], [11.117, 4.033, 0.584], [6.445, 7.473, 3.284], [12.182, 7.4, 9.824], [5.063, 11.886, 7.052], [7.789, 0.714, 11.675], [4.228, 13.171, 14.292], [7.841, 0.826, 1.283], [13.778, 2.281, 1.761], [12.49, 14.693, 10.235], [13.708, 7.552, 14.0], [2.92, 0.255, 3.063], [9.384, 4.835, 11.834], [3.756, 8.806, 9.072], [3.292, 11.639, 2.969], [7.145, 10.772, 1.514], [14.49, 13.383, 4.11], [9.418, 7.621, 5.608], [2.172, 3.864, 8.625], [0.977, 9.364, 5.337], [9.723, 3.862, 8.114], [12.171, 11.916, 7.19], [9.809, 8.922, 12.893], [8.705, 13.055, 12.809], [5.99, 2.511, 9.792], [8.585, 3.712, 3.582], [2.64, 0.134, 6.691], [1.846, 0.634, 11.55], [7.121, 6.114, 0.257], [13.363, 3.742, 11.064], [5.109, 13.499, 10.517], [6.151, 14.817, 4.541], [6.148, 3.934, 6.663], [12.104, 9.519, 3.966], [10.784, 12.636, 1.186], [12.072, 4.369, 5.721], [13.59, 6.669, 5.989], [14.441, 9.937, 8.999], [10.672, 0.566, 4.582], [8.631, 10.988, 9.311], [5.441, 9.034, 5.407], [11.265, 6.454, 1.926], [0.984, 6.658, 10.824], [1.026, 12.339, 8.683], [3.792, 8.159, 0.213], [4.577, 3.938, 2.562], [1.459, 4.319, 13.769], [3.025, 6.16, 5.762], [4.895, 5.759, 11.68], [4.851, 2.52, 13.906]]}}, "run_times": ["melt and quench on a learned NEP in LAMMPS, and an anneal on PET-MAD-S 1.6, 6 runs (99 to 101 atoms): 949 to 1,582 s each on 4 vCPUs (AMD EPYC).", "r²SCAN+rVV10 relaxation in VASP, 5 runs (99 to 101 atoms): 799 to 1,123 s each on 16 vCPUs (AMD EPYC, Intel Xeon).", "r²SCAN response to a field in VASP, with no result, 2 runs: 185 to 9,194 s each on 16 vCPUs (AMD EPYC).", "r²SCAN+rVV10 elastic constants in VASP, 5 runs (99 to 101 atoms): 889 to 1,671 s each on 16 vCPUs (AMD EPYC).", "HSE06 levels in VASP, 3 runs (99 to 101 atoms): 221 to 257 s each on 16 vCPUs (AMD EPYC).", "r²SCAN optical spectrum in VASP, 3 runs (99 to 101 atoms): 561 to 652 s each on 16 vCPUs (AMD EPYC, Intel Xeon).", "r²SCAN response to a field in VASP (101 atoms): 3,660 s on 16 vCPUs (AMD EPYC).", "r²SCAN+rVV10 force constants in VASP (101 atoms): 636 s on 16 vCPUs (AMD EPYC)."]}